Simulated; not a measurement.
{"formula": "SnTe", "space_group": "Cmcm", "property": "orbital make-up of the electronic states", "method": {"name": "r²SCAN+rVV10, with Löwdin's projections of the states", "program": "our DFT code", "known_error": "In our tests on 61 crystals, our DFT code and VASP agreed within 0.05 eV on a centre and 1 point on a share nine times in ten, but another choice of orbitals often changes a share by 10 to 60% of itself, and typically moves a centre by 0.1 eV, or by 0.3 for an early metal's d and 0.7 for a metal's p."}, "notes": ["Our DFT code projects the states on free atoms' orbitals, made orthogonal by Löwdin's method, and our own script averages over energy, so counts and shares are approximate.", "A shell's centre is the mean energy of the middle 80% of its filled states, over all its element's atoms, and its marks are the means around their 10% and 90% points. Its count includes its share of the bonds, so a formally empty shell has one too.", "Energies are from the Fermi level, and states are counted down to −17 eV. A shell may have gaps between its marks, so its centre is a mean and needn't be a level. Weight in a distant band can pull a mark far out, and the centre too.", "Densities of states are of both spins, and are converged to about 5%, except beside narrow peaks and in dips. Those at the Fermi level are averaged over about 0.1 eV, so beside a steep edge they take in its tail.", "The rest of the states lies in shells that aren't named, such as most elements' outer s, or in no orbital, as between the atoms.", "These states are calculated without spin–orbit coupling, which would split Sn 5p and Te 5p."], "caution": "The crystal's structure or ground state is in some doubt; see the notes after the results.", "structure": {"cell": {"a": 4.505, "b": 12.434, "c": 4.523}, "sites": [["Sn", "4c", 0, 0.1296, 0.25], ["Te", "4c", 0, 0.3634, 0.25]], "relaxed_in": "r²SCAN+rVV10", "starting_structure": "a calculated one from the Alexandria database"}, "values": {"filled_shells": {"Sn 5s": {"electrons_per_atom": 1.9, "centre_eV": -6.4, "lower_mark_eV": -9.5, "upper_mark_eV": -1.4}, "Sn 5p": {"electrons_per_atom": 2.0, "centre_eV": null, "lower_mark_eV": null, "upper_mark_eV": -1.3}, "Te 5s": {"electrons_per_atom": 1.8, "centre_eV": -11.37, "lower_mark_eV": -12.4, "upper_mark_eV": -7.3}, "Te 5p": {"electrons_per_atom": 4.3, "centre_eV": -2.86, "lower_mark_eV": -6.4, "upper_mark_eV": -1.0}}, "states_at_the_fermi_level_per_eV_per_atom": 0.009, "mean_states_per_eV_per_atom_in_ranges_from_the_fermi_level": {"−1.5 to 0 eV": 0.43, "−0.3 to 0 eV": 0.01, "0 to 0.3 eV": 0.035, "0 to 1.5 eV": 0.35}, "shares_at_the_fermi_level_percent": {"Sn 5p": 74, "Te 5p": 11, "Sn 5s": 7, "Te 5s": 6, "the rest": 3}, "states_at_the_fermi_level_per_eV_per_atom_of_its_element": {"Sn 5s": 0.001, "Sn 5p": 0.013, "Te 5s": 0.001, "Te 5p": 0.002}}, "ground_state": {"method": "r²SCAN+rVV10", "program": "our DFT code", "energy_above_hull_meV_per_atom": 26, "magnetic_order": "none"}, "notes_on_the_results": {"notes": ["Part of Sn 5p lies far down, among the s bands, which pull its lower mark down to −10.6 eV, and can pull its centre too, which comes out at −3.77 eV, so neither is given as a value.", "Within 1.5 eV of the Fermi level the density of states, per eV and atom and averaged over about 0.1 eV, is highest (0.82) at −0.80 eV. Within 1.5 eV of the Fermi level it is lowest (0.003) at −0.05 eV.", "The remaining notes are on the crystal's structure and ground state.", "The crystal lies 26 meV per atom above another structure of this formula, a measured one (COD 4031692) in space group Fm-3m.", "The ground state's bands, in r²SCAN+rVV10, touch or overlap only slightly, and that functional can close a real gap."]}, "run_times": {"this_property": ["Our DFT code, r²SCAN+rVV10 single point with density of states (4 atoms, 7×7×7 k-mesh, 3,840-point k-mesh for the density of states): 15 s on 16 vCPUs (AMD EPYC)."]}}